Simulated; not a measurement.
{"formula": "Pd2CuZn3Ga3", "space_group": "P-62m", "property": "optical response and colour of a metal", "method": {"name": "r²SCAN", "program": "dft", "known_error": "In our tests on 21 metals, its reflectance near 633 nm missed the measured one by 4 percentage points in the median, but by 19 to 28 in copper, TiN and AuAl₂, and in an earlier test by 38 in VN."}, "notes": ["The spectrum is that of independent particles, without local fields or spin–orbit coupling. The free electrons' damping isn't calculated, but taken as 0.1 eV. The transitions between bands are smeared by 0.1 eV, and their lifetimes, which would smooth peaks and dips, are left out.", "A reflectance is a flat surface's at normal incidence, and the colour is that of its mirror reflection in daylight. They and ε are means over polarisations. The film is free-standing and has that mean ε, and the sunlight is AM1.5G. The sphere is far smaller than the wavelength, and a value for a range is a mean over photon energy.", "The lowest plasmon is taken as the first energy at which ε₁ rises through zero with an ε₂ under 2, or under 5 if that zero is sharp. The strongest peak of energy loss can lie far higher. Over 8 eV ε₁ often grazes zero, so the plasmon can be many eV wide, and another zero could have counted. Its energy hasn't been tested against measurement."], "structure": {"cell": {"a": 7.189, "c": 2.9}, "sites": [["Pd", "2c", "1/3", "2/3", 0], ["Cu", "1b", 0, 0, 0.5], ["Zn", "3f", 0.2822, 0, 0], ["Ga", "3g", 0.6325, 0, 0.5]], "relaxed_in": "r²SCAN", "starting_structure": "a calculated one from the Alexandria database"}, "values": {"unscreened_plasma_energy_of_free_electrons_eV": 5.99, "least_unscreened_plasma_energy_over_polarisations_eV": 5.46, "polarisation_of_plasmon_and_onset": "across c", "lowest_plasmon_eV": 13.73, "interband_onset_eV": null, "reflectance_percent": {"450 nm": 66, "550 nm": 65, "633 nm": 67, "650 nm": 67}, "permittivity_at_633_nm": {"ε1": -12, "ε2": 26}, "interband_ε2": {"0.5 eV": 114, "0.75 eV": 62, "1 eV": 35, "1.25 eV": 32, "1.5 eV": 35, "2 eV": 25, "3 eV": 12, "5 eV": 7.7}, "plasmonic_quality_−ε1/ε2_at_633_nm": 0.47, "colour_CIELAB": {"L*": 85, "a*": 1, "b*": -1, "C*": 1}, "sunlight_absorbed_by_an_opaque_piece_percent": 29, "daylight_through_a_10_nm_film_percent": 17, "width_of_hyperbolic_range_eV": 0.0, "absorption_of_a_small_sphere_in_water_um2_per_um3": {"400 to 700 nm": 12, "700 to 1350 nm": 3.7}, "mean_interband_ε2_from_800_to_2500_nm": 50}, "ground_state": {"method": "r²SCAN", "program": "dft", "energy_above_hull_meV_per_atom": 91, "magnetic_order": "none"}, "notes_on_the_results": {"notes": ["The free electrons' plasma energy is 5.99 eV (6.2 across c and 5.5 along c). The plasmon is given for light polarised across c, where the crystal conducts best. With the transitions between bands, the lowest plasmon lies at 13.73 eV, where that polarisation's ε₁ rises through zero and ε₂, with the free electrons' part, is 0.99.", "For light polarised across c, the ε₂ of the transitions between bands is already over 1 at 0.3 eV, the lowest energy that is looked at, so no onset is given. A clear window, in which it stays under 1 just above the plasmon, is looked for only where the plasmon lies under 5 eV.", "At 633 nm, depending on the polarisation, it reflects 65% across c and 71% along c, a contrast of 7 points by the unrounded values.", "The absorption of a small sphere of it in water has no strong, clear peak between 0.5 and 5 eV, but rises to 70 μm² per μm³ by 5 eV. The sphere's plasmon needs ε₁ near −3.5 and a small ε₂."]}, "run_times": {"this_property": ["r²SCAN single point with independent-particle optics (9 atoms, 540 k-points, 117 bands, k·p interpolation between the k-points): 91 s on 4 vCPUs (AMD EPYC)."]}}